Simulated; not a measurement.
{"formula": "YSnF7", "space_group": "P2_1", "property": "Mössbauer parameters", "of": {"nucleus": "119Sn"}, "method": {"name": "r²SCAN", "program": "dft", "known_error": "In our tests its isomer shifts missed 27 measured ones by 0.12 mm/s on average, and its splittings were typically a quarter off, and too large for tin(II)."}, "notes": ["The parameters are for atoms at rest. Velocities are for the γ ray of 23.87 keV. The splitting has the sign of eQVzz, for the excited level's tabulated quadrupole moment Q of −132 mb (Stone, IAEA, INDC(NDS)-0833, 2021).", "The isomer shift is against CaSnO₃ or SnO₂, from the density at the nucleus by a straight line that is fitted to the measured shifts of 27 sites. How well it ranks similar crystals hasn't been tested.", "Spin–orbit coupling is left out, which can move the gradients at and beside Sn. In our tests it moved some heavy elements' by next to nothing, and Bi's in Bi₂Se₃ by over half.", "Where the asymmetry is near 1, the signs and Vzz's axis say little.", "The remaining notes are on the crystal's structure and ground state.", "A real form can lie above another if it is made at high pressure or temperature. DFT can also misrank two forms, as r²SCAN puts rutile above anatase, and hcp Co above bcc.", "The gap of a halide in r²SCAN is typically 25 to 35% too narrow, by our tests."], "caution": "The crystal's structure or ground state is in some doubt; see the notes after the results.", "values": {"sites": {"Sn": {"isomer_shift_mm_per_s": -0.4, "quadrupole_splitting_mm_per_s": 0.22, "Vzz_1e21_V_per_m2": -2.44, "asymmetry": 0.81, "Vzz_axis": "towards a neighbouring F"}}}, "structure": {"cell": {"a": 5.962, "b": 5.676, "c": 8.132, "beta": 102.7}, "sites": [["Y", "2a", 0.1565, 0, 0.1882], ["Sn", "2a", 0.3121, 0.0086, 0.7257], ["F", "2a", 0.0395, 0.7011, 0.0199], ["F", "2a", 0.0534, 0.7873, 0.7064], ["F", "2a", 0.1092, 0.2877, 0.7086], ["F", "2a", 0.2657, 0.0018, 0.4796], ["F", "2a", 0.3693, 0.0091, 0.9731], ["F", "2a", 0.4331, 0.7316, 0.2678], ["F", "2a", 0.4561, 0.2548, 0.2595]], "relaxed_in": "r²SCAN", "starting_structure": "a calculated one from the Alexandria database"}, "ground_state": {"method": "r²SCAN", "program": "dft", "energy_above_hull_meV_per_atom": 8, "magnetic_order": "none"}, "notes_on_the_results": {"notes": ["By Löwdin's projections, Sn's valence shell holds 0.69 s and 1.18 p electrons, of which the p orbital along the axis of Vzz holds 0.39 electrons, and the two across it 0.39 each on average. These counts move charge from anions to cations, so they compare only between sites with like neighbours, and to about 0.03 electron. In our tests an imbalance of under 0.2 electron followed the gradient poorly. In a few test crystals an s electron was worth about +3.6 mm/s of shift, and a p electron −0.4.", "The remaining notes are on the crystal's structure and ground state.", "The crystal lies 8 meV per atom above another structure of this formula, one from the Materials Project in space group P2_1/c."]}, "run_times": {"this_property": ["r²SCAN single point with electric field gradients (18 atoms, 160 k-points): 11 s on 16 vCPUs (AMD EPYC).", "r²SCAN single point (18 atoms, 160 k-points): 16 s on 16 vCPUs (AMD EPYC).", "Together these used 7.2 vCPU-minutes."]}}